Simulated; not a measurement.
{"formula": "Sc11Nb3O24", "space_group": "P1", "property": "band gap", "method": {"name": "HSE06, without phonons or spin–orbit coupling, but for the values that name the coupling", "program": "dft"}, "notes": ["Coordinates of k are in the reciprocal axes of the conventional cell."], "values": {"band_gap_eV": 4.8, "gap_type": "indirect", "valence_top_at": "Γ", "conduction_bottom_at": "zone-boundary point k = (0.5, 0, 0.5)", "least_direct_gap_eV": 4.85, "least_direct_gap_at": "Γ", "band_gap_with_spin_orbit_eV": 4.79}, "structure": {"cell": {"a": 7.866, "b": 7.887, "c": 7.921, "alpha": 71.33, "beta": 72.25, "gamma": 72.31}, "sites": [["Sc", "1a", 0, 0, 0], ["Sc", "1a", 0.02, 0.7955, 0.6767], ["Sc", "1a", 0.1776, 0.3567, 0.8835], ["Sc", "1a", 0.2123, 0.1602, 0.5556], ["Sc", "1a", 0.3159, 0.971, 0.2177], ["Sc", "1a", 0.4994, 0.4954, 0.4864], ["Sc", "1a", 0.5347, 0.2833, 0.176], ["Sc", "1a", 0.6789, 0.8613, 0.3817], ["Sc", "1a", 0.7099, 0.6495, 0.0634], ["Sc", "1a", 0.8231, 0.4649, 0.7112], ["Sc", "1a", 0.8914, 0.1789, 0.3511], ["Nb", "1a", 0.0995, 0.5815, 0.2858], ["Nb", "1a", 0.3928, 0.6759, 0.8419], ["Nb", "1a", 0.6062, 0.0791, 0.7762], ["O", "1a", 0.0194, 0.2416, 0.7842], ["O", "1a", 0.0208, 0.3498, 0.4033], ["O", "1a", 0.0982, 0.1642, 0.1095], ["O", "1a", 0.1123, 0.9897, 0.4583], ["O", "1a", 0.1904, 0.8041, 0.1544], ["O", "1a", 0.2032, 0.8935, 0.7818], ["O", "1a", 0.2502, 0.5063, 0.0333], ["O", "1a", 0.2794, 0.5882, 0.6887], ["O", "1a", 0.3298, 0.4332, 0.3643], ["O", "1a", 0.3787, 0.2137, 0.6912], ["O", "1a", 0.4371, 0.0641, 0.3713], ["O", "1a", 0.4749, 0.1511, 0.0073], ["O", "1a", 0.52, 0.7443, 0.285], ["O", "1a", 0.5157, 0.8382, 0.8952], ["O", "1a", 0.588, 0.6626, 0.6169], ["O", "1a", 0.6056, 0.4887, 0.9466], ["O", "1a", 0.6918, 0.3027, 0.6441], ["O", "1a", 0.6911, 0.4024, 0.2686], ["O", "1a", 0.742, 0.9841, 0.5552], ["O", "1a", 0.7774, 0.0793, 0.1919], ["O", "1a", 0.8303, 0.9384, 0.8685], ["O", "1a", 0.8809, 0.7072, 0.1903], ["O", "1a", 0.9333, 0.5636, 0.8676], ["O", "1a", 0.9698, 0.6586, 0.5079]], "relaxed_in": "r²SCAN", "starting_structure": "a calculated one from the Materials Project"}, "ground_state": {"method": "r²SCAN", "program": "dft", "energy_above_hull_meV_per_atom": 8, "band_gap_eV": 3.73, "magnetic_order": "none"}, "notes_on_the_results": {"notes": ["The gap with spin–orbit coupling is HSE06's, less the 0.01 eV that the coupling takes from the gap in r²SCAN on this structure."], "on_the_method": {"known_error": "In our tests on 35 oxides of early transition metals to which it gave over 4 eV, HSE06's gap was always wider than the measured one, mostly an edge of absorption, by 1.0 eV on average."}}, "run_times": {"this_property": ["HSE06 single point with band energies (38 atoms, 12 k-points, bands at 8 k-points): 99 s on 16 vCPUs (Intel Xeon).", "r²SCAN+SOC single point with band energies (38 atoms, 3×3×3 k-mesh, with a search for the band edges over many further k-points): 2.9 min on 16 vCPUs (AMD EPYC).", "Together these used 73 vCPU-minutes.", "Of these, the runs added for a study of the band edges with spin–orbit coupling (methods run: r²SCAN+SOC) used 46 vCPU-minutes.", "A calculation may also rest on runs that weren't added for it."]}}